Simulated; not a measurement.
{"formula": "K6CaI8", "space_group": "Fm-3m", "property": "relaxed structure and formation energy", "method": {"name": "r²SCAN+rVV10", "program": "our DFT code"}, "notes": ["A learned potential took the relaxation's first steps, and DFT finished it. No distortion of lower symmetry was looked for, except any that an order of spins or orbitals brings, so the crystal may be unstable against one.", "The values with spin–orbit coupling rest on a further run, with no atom moved. All the others leave it out. In our tests on six compounds, our DFT code and VASP differed by 0.01 eV per atom on average in the coupling's effect on the formation energy.", "The hull is built from a list of measured and predicted phases of these elements, in the same method. Most of those were relaxed by a learned potential and then loosely by DFT, which in a few left the potential's cell as it was.", "A label such as I1 counts that element's sites, in the structure's order.", "The formation energy is relative to bcc K, fcc Ca and solid I₂.", "Our list of phases has no other structure of this formula, so none was compared.", "The gap of a halide in r²SCAN+rVV10 is typically 25 to 35% too narrow, by our tests.", "With spin–orbit coupling a gap in r²SCAN+rVV10 is usually too narrow, so it needn't be nearer the real one than the gap without."], "values": {"formation_energy_eV_per_atom": -1.718, "energy_above_hull_meV_per_atom": 10, "cohesive_energy_eV_per_atom": 3.01, "band_gap_eV": 4.68, "gap_is_direct": true, "least_direct_gap_eV": 4.68, "density_g_per_cm3": 3.18, "volume_Å3_per_atom": 44.94, "magnetic_order": "none", "formation_energy_with_spin_orbit_eV_per_atom": -1.703, "band_gap_with_spin_orbit_eV": 4.36, "least_direct_gap_with_spin_orbit_eV": 4.36, "dimensions_of_bonding": 3, "is_polar": false, "nearest_neighbours_Å": {"Ca–I": 3.16, "K–I": 3.48}, "neighbours": {"K": "6 I (2 at 3.48 and 4 at 3.49 Å) [KI₆ octahedron, angles 80 to 100°]", "Ca": "6 I at 3.16 Å [CaI₆ octahedron]", "I1": "6 K at 3.48 Å", "I2": "1 Ca at 3.16 Å and 4 K at 3.49 Å"}, "lowest_mixture_of_other_formulas": [{"formula": "KI", "space_group": "Fm-3m", "share_of_atoms": 0.667, "formation_energy_eV_per_atom": -1.693, "structure_is_from": "the Materials Project"}, {"formula": "KCaI3", "space_group": "Cmcm", "share_of_atoms": 0.333, "formation_energy_eV_per_atom": -1.798, "structure_is_from": "the Materials Project"}], "energy_above_that_mixture_meV_per_atom": 10}, "structure": {"cell": {"a": 13.918}, "sites": [["K", "24d", 0, 0.25, 0.25], ["Ca", "4a", 0, 0, 0], ["I", "8c", 0.25, 0.25, 0.25], ["I", "24e", 0.2274, 0, 0]], "relaxed_in": "r²SCAN+rVV10", "before_relaxation": {"source": "a guess, made by putting other elements into another crystal's structure, and relaxing or resizing it with learned potentials", "space_group": "Fm-3m", "cell": {"a": 14.084}, "sites": [["K", "24d", 0, 0.25, 0.25], ["Ca", "4a", 0, 0, 0], ["I", "8c", 0.25, 0.25, 0.25], ["I", "24e", 0.2244, 0, 0]]}}, "notes_on_the_results": {"notes": ["The relaxed crystal is itself among the listed phases, one built by analogy with a form of K₆SrI₈.", "No moments survive from a start with parallel spins.", "The band gap is direct, at Γ."], "on_the_method": {"known_error": "On compounds with a large volume per atom in our tests, it missed measured formation enthalpies by 0.06 eV per atom and volumes by 1.7% on average. Its competing phases and elements may have used any of our builds. Put on one zero, their energies agreed within 0.13 meV per atom in nine of ten, but about one magnetic run in fifty ended in another state."}}, "run_times": {"relaxation_and_ground_state": ["The learned potential PET-MAD, first guess at the structure, which DFT may not use (15 atoms): 8 s on 4 vCPUs (AMD EPYC).", "Our DFT code, r²SCAN+rVV10 single point, 2 runs (15 atoms): 14 s (2×2×2 k-mesh) and 24 s (16 k-points, spin-polarised) on 4 vCPUs (Intel Xeon).", "Our DFT code, r²SCAN+rVV10 relaxation (15 atoms, 16 k-points, 5 steps): 30 s on 4 vCPUs (Intel Xeon).", "Our DFT code, r²SCAN+rVV10 relaxation (15 atoms, 4×4×4 k-mesh, 2 steps): 8 s on 16 vCPUs (Intel Xeon).", "Our DFT code, r²SCAN+rVV10 single point with band energies (15 atoms, 16 k-points, bands at 22 k-points): 10 s on 16 vCPUs (Intel Xeon).", "Our DFT code, r²SCAN+rVV10 single point with band energies (15 atoms, 16 k-points, bands at 2 k-points): 19 s on 4 vCPUs (Intel Xeon).", "Our DFT code, r²SCAN+rVV10+SOC single point with band energies, 2 runs (15 atoms, 2×2×2 k-mesh): 17 s (with a search for the band edges over many further k-points) and 25 s (bands at 7 k-points) on 16 vCPUs (Intel Xeon).", "Together these used 22 vCPU-minutes."]}}